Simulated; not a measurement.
{"step": "COH* → CO* + H*", "face": "NbSi₂(10-12)", "about": "Part of a network of reactions for the thermal atomic layer deposition of NbSi2 on itself. The slab was cut from the crystal at rev-vdW-DF2's lattice (a = 4.810, c = 6.607 Å), and is 7.6 Å thick, with its lowest 52% of atoms held and Si outermost. In rev-vdW-DF2 it had the lowest surface energy, by only 1 to 3%, of 24 endings of 6 low-index faces that aren't polar, each in its smallest cell, at chemical potentials midway between those of the film's equilibria with its two neighbouring solids. In rev-vdW-DF2's tests of this slab with Cl, CO and an adatom, a finer k-mesh than the energies' moved an energy of adsorption by up to 0.006 eV (0.5%), a wider cell (where the site was the same) by 0.01 eV (1.0%), and more held layers by 0.03 eV (2.5%), where the percentages are of those energies' mean size.", "method": "Plane-wave PAW DFT in our DFT code. rev-vdW-DF2 made the structures and vibrations, from starts that learned potentials proposed, and r²SCAN+rVV10, optB88-vdW and RPBE are single points on those structures. optB88-vdW is close kin to rev-vdW-DF2, so their agreement shows little, and RPBE has no dispersion, so it binds large fragments too weakly. A star marks what is adsorbed. Each fragment is alone in its cell on a clean face, where a film that grows is crowded and rough. Energies are electronic, with no zero-point energy unless they say so. The slab is Nb27Si60, with its lowest 45 atoms held, in a cell of 1.53 nm² by 22.5 Å, with a dipole correction. Its k-mesh is 2×2 shifted for structures and 3×3 shifted for energies, which are extrapolated from a Gaussian smearing of 0.2 eV. Each energy had a search for lower electronic states. rev-vdW-DF2's also tested for a magnet, and the other methods have spin only where it found one. Wavenumbers are with the slab held still, so by the reduced mass the stretch of a bond to one of its atoms is too low, by up to about half where that atom is much the lighter. Reactants and products are each at their lowest found, and apart, from runs that aren't among those timed here. Atoms count as bonded within 1.22 times the sum of their covalent radii plus 0.1 Å, and hollows of different stacking aren't told apart.", "search": "The learned potential PET-MAD began 18 scans and 40 guesses with the bonds half made, and refined the lowest, which it also tried at 24 other places. Another learned potential climbed from 32 copies of the lowest tops. DFT tried 3 of the lowest paths, and a lower one may exist. Moves between sites and conformers are taken to be faster than the step. One calculator jumped between all these structures, which is the likely cause of any warning on its trajectory's energy.", "known_errors": ["Against 15 barriers of small molecules on Ru, Rh, Ir and NiAl, derived from measurements (three are those of functionals that match molecular beams, one of them RPBE), the mean absolute error was 0.41 eV (46% of the mean size) in rev-vdW-DF2, 0.50 (55%) in r²SCAN+rVV10, 0.35 (39%) in optB88-vdW and 0.16 (18%) in RPBE. On average rev-vdW-DF2 put the 7 from the gas 0.56 eV (77%) too low, the 5 splittings on the surface 0.29 eV (31%) too low and the 3 recombinations 0.28 eV (22%) too high. In rev-vdW-DF2, 29 differences between them of over 0.2 eV (0.87 on average) were 58% off, and 86% had the right sign. So rev-vdW-DF2 missed our pass mark (0.2 eV and 25%, with differences under 50% off and 85% right in sign). RPBE met it. Trends between faces are barely tested. No measured case had a halogen, a precursor or a large ligand, or was on Mo or a silicide.", "A random 162 steps were searched again on PET-MAD alone, about three times as hard and from another seed. In rev-vdW-DF2 its top was over 0.1 eV lower (about 14% of a typical barrier) in 24, and that much higher in 11. Only 10 of the lower ones were converged saddles that lead to the products, and those were at most 0.5 eV lower.", "As a test of the program alone, VASP made r²SCAN+rVV10 single points on the same structures for 1099 steps of smaller fragments without spin. Its barriers differed from our DFT code's by a mean 0.004 eV (0.6% of their mean size), and by at most 0.03."], "outcome": "The top is a saddle that was converged on DFT's forces, with a negative curvature along its mode. DFT relaxations from its two sides gave the structures before and after it. Those could stop at 0.05 eV/Å, so either may be a shelf and no true minimum.", "top_above_the_reactants_eV": {"rev-vdW-DF2": 0.43, "r²SCAN+rVV10": 0.53, "optB88-vdW": 0.46, "RPBE": 0.58, "range": "0.15 eV, 30% of their mean size (0.10 eV without RPBE)"}, "reaction_energy_eV": {"rev-vdW-DF2": -0.93, "r²SCAN+rVV10": -0.94, "optB88-vdW": -0.95, "RPBE": -1.05, "range": "0.12 eV, 12% of their mean size (0.02 eV without RPBE)", "signs": "agree"}, "rates": {"about": "By transition-state theory, at kT/h over the highest in free energy of the top and the two sides, with no tunnelling, diffusion or count of equivalent paths. Where two fragments meet, a constant is per site, and is to be multiplied by both coverages. The adsorbate's atoms vibrate harmonically on a rigid slab, with imaginary modes and those under 50 cm⁻¹ raised to that, which understates the entropy of what is loosely bound.", "°C": [200, 300, 400], "forward": {"rev-vdW-DF2_zero_point_change_to_the_top_eV": -0.18, "rev-vdW-DF2_prefactor_over_the_top_at_300_°C_per_s": "3.8e+12", "log10_rate_constant_per_s": {"rev-vdW-DF2": [9.9, 10.4, 10.7], "r²SCAN+rVV10": [8.8, 9.5, 10.0], "optB88-vdW": [9.5, 10.1, 10.5], "RPBE": [8.3, 9.1, 9.6], "range": [1.6, 1.3, 1.1], "range_without_RPBE": [1.1, 0.9, 0.7]}}, "backward": {"rev-vdW-DF2_zero_point_change_to_the_top_eV": -0.07, "rev-vdW-DF2_prefactor_over_the_top_at_300_°C_per_s": "7.2e+11", "log10_rate_constant_per_s": {"rev-vdW-DF2": [-1.9, 0.6, 2.2], "r²SCAN+rVV10": [-3.0, -0.4, 1.4], "optB88-vdW": [-2.3, 0.2, 1.9], "RPBE": [-4.7, -1.8, 0.2], "range": [2.8, 2.4, 2.0], "range_without_RPBE": [1.1, 1.0, 0.8]}}}, "in_rev-vdW-DF2": {"apart": {"COH*": "C to 1 Nb and 2 Si", "CO*": "C to 1 Nb", "H*": "H to 1 Nb and 1 Si"}, "along_the_path": {"before": {"eV_against_the_top_on_the_structures_mesh": -0.32, "parting_O2–H3_Å": 0.99, "bonded": "C to 2 Nb and 1 Si; O to 1 Nb"}, "top": {"eV_against_the_top_on_the_structures_mesh": 0.0, "parting_O2–H3_Å": 1.28, "bonded": "C to 2 Nb and 1 Si; O to 1 Nb; H to 1 Si"}, "after": {"eV_against_the_top_on_the_structures_mesh": -0.65, "parting_O2–H3_Å": 2.36, "bonded": "C to 2 Nb and 1 Si; O to 1 Nb; H to 1 Si"}}, "at_the_top": {"bonds_to_the_slab_Å": {"C1–Si(s)": [1.88], "C1–Nb(s)": [2.15, 2.27], "O2–Nb(s)": [2.43], "H3–Si(s)": [1.78]}, "own_bonds_Å": {"C1–O2": 1.32}, "bader_charge_e": -1.46, "bader_charges_e": {"C1": -0.56, "O2": -1.03, "H3": 0.14}, "work_function_eV": {"clean": 4.98, "with_it": 5.01}, "d_band_centre_of_the_bonded_atoms_when_clean_eV": 0.6, "largest_move_of_a_slab_atom_Å": 0.3, "wavenumbers_cm-1": "1292i 195 293 366 445 504 796 1081 1245", "structure_Å": "C1 0.00 0.00 0.15; O2 0.96 0.21 1.03; H3 1.66 1.24 0.75; Nb(s) -1.16 0.80 -1.48; Nb(s) 1.82 -0.37 -1.16; Si(s) -0.69 -1.70 -0.25; Si(s) 2.69 2.21 -0.34"}}, "run_times": ["a search for a fragment's poses with the learned potential PET-MAD (90 atoms): 126 s on 16 vCPUs (AMD EPYC).", "a search for a step's saddles with the learned potential PET-MAD (90 atoms): 1,469 s on 16 vCPUs (Intel Xeon).", "rev-vdW-DF2 search for a saddle and its ends in our DFT code, with the learned potential PET-MAD choosing the steps, 2 runs (90 atoms): 258 to 570 s each on 16 vCPUs (AMD EPYC).", "rev-vdW-DF2 relaxation of a slab in our DFT code (87 atoms): 33 s on 16 vCPUs (AMD EPYC).", "rev-vdW-DF2 single point on a slab in our DFT code, with a search for lower electronic states, 3 runs (87 to 90 atoms): 16 to 212 s each on 16 vCPUs (AMD EPYC).", "r²SCAN+rVV10 single point on a slab in our DFT code, with a search for lower electronic states, 2 runs (87 to 90 atoms): 119 to 126 s each on 16 vCPUs (AMD EPYC).", "optB88-vdW single point on a slab in our DFT code, with a search for lower electronic states, 2 runs (87 to 90 atoms): 36 to 66 s each on 16 vCPUs (AMD EPYC, Intel Xeon).", "RPBE single point on a slab in our DFT code, with a search for lower electronic states, 2 runs (87 to 90 atoms): 30 to 31 s each on 16 vCPUs (AMD EPYC).", "searches for saddles and their ends with a learned potential, and not DFT (90 atoms): 9 s on one shared H100.", "rev-vdW-DF2 force constants of an adsorbate by finite differences in our DFT code (90 atoms): 259 s on 16 vCPUs (AMD EPYC)."]}